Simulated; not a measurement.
{"formula": "Si3N4", "space_group": "P31c", "property": "a dopant's or impurity's charge states, levels and formation energy", "of": {"defect": "O on N's site", "site": ["N", "6c", 0.0034, 0.6852, 0.0387]}, "series": ["Guests on N's site in Si3N4 (P31c)", "O on N's site in different crystals"], "results": {"r²SCAN": {"method": {"name": "r²SCAN supercell at one k-point, searched from several starting structures in PBEsol, corrected for its size, and set against HSE06's band edges, with the energies of the states that are stable or nearly so from a larger supercell of 168 atoms", "program": "VASP 6.6.1 for the supercells and the alignment of the band edges, and our DFT code for the host's permittivities, gap in HSE06 and competing phases, with our own scripts for the search, the relaxations and the size correction", "known_error": "As it's run here, 16 levels of single donors were 0.12 eV from measured ones on average, or 39% of their mean depth. It gave no value for 4 more, which may be the harder ones. The tests of the method as it's run here weren't blind: the calculation, and our rules for which values count, were refined after results on those cases had been seen, though nothing was fitted to them. With earlier builds and no larger supercell, a blind test missed our pass mark on 20 donors, whose depths were 0.15 eV from measured ones on average (75% of the mean depth). Formation energies were checked only for 8 interstitial 3d metals in Si, and were 0.43 eV (16%) from measured ones on average, and mostly too low.", "formation_energies": "They are VASP's, all lowered by 0.06 eV, which is our DFT code's difference from it on single points at a charge of +1, each with its own elements. That is because VASP's PAW files here are lighter."}, "values": {"host_band_gap_in_HSE06_eV": 6.13, "stable_charges": [1, -1], "further_charges_may_be_stable": true, "transition_levels": [{"charges": "+1/-1", "above_valence_band_eV": 4.22, "below_conduction_band_eV": 1.91}], "formation_energy_with_fermi_level_at_valence_band_top_eV": {"+1": -1.34, "0": 3.21, "-1": 7.11}, "formation_energy_with_fermi_level_in_mid_gap_eV": 1.73, "growth_for_these_energies": {"favours_the_defect": "most", "chemical_potentials_from_elements_at_0_K_eV": {"O": -4.67, "N": -2.23}, "in_equilibrium_with": ["elemental Si", "solid Si₂ON₂ from the Materials Project"]}}, "bader_charges": {"method": "Bader's partition of r²SCAN's density in our DFT code, on VASP's structures and spins, in units of e. They are usually much smaller than formal charges.", "by_the_cell's_charge": {"+1": {"guest": -1.72, "atom_that_it_replaces": -2.41, "nearest_neighbours": [{"element": "Si", "count": 3, "mean_charge": 3.22, "in_the_perfect_crystal": 3.22}]}, "−1": {"guest": -1.7, "atom_that_it_replaces": -2.41, "nearest_neighbours": [{"element": "Si", "count": 2, "mean_charge": 3.24, "in_the_perfect_crystal": 3.21}]}, "−3": {"guest": -1.73, "atom_that_it_replaces": -2.41, "nearest_neighbours": [{"element": "Si", "count": 4, "mean_charge": 2.72, "in_the_perfect_crystal": 3.22}, {"element": "N", "count": 2, "mean_charge": -2.38, "in_the_perfect_crystal": -2.41}]}}}, "second_code": {"method": "Our DFT code repeated the stable states in r²SCAN as single points on VASP's structures and spins, with its own PAW files and its own energies of the elements. It then searched each for a lower electronic state, with the spin free and the atoms held. The structures, the band edges, any change in a larger supercell and any hydrogen-like estimate are taken from the first calculation, so those aren't checked.", "levels_above_valence_band": {"(+1/−1)": {"VASP_eV": 4.22, "dft_eV": 4.22, "difference_as_percent_of_the_gap": -0.1}}, "formation_energy_from_the_elements_in_mid_gap": {"VASP_eV": -0.66, "dft_eV": -0.71, "difference_as_percent": -8.3}, "search_by_charge": {"+1": "It found no state more than 0.05 eV lower.", "−1": "It found no state more than 0.05 eV lower.", "−3": "It found no state more than 0.05 eV lower."}}, "g0w0": {"method": "Our DFT code ran G₀W₀ from r²SCAN, without spin–orbit coupling, on the host's own cell, with a k-mesh of 3×2×2, and on the defect's closed shells, with the supercell's 84 sites and one k-point. A closed shell's quasiparticle gives the level with the atoms held, and our own code corrects that for the cell's size, taking its charge as a point. VASP's energy of the relaxation that follows is added where an electron leaves, and subtracted where one arrives. A level that takes several electrons at once is the mean of its steps. These levels weren't converged in the cell's size or checked against measurements, and a d or f level can depend strongly on the functional from which G₀W₀ starts.", "host's_gap_eV": 6.94, "levels": {"(+1/−1)": {"r²SCAN's_level_as_percent_of_HSE06's_gap": 69, "G₀W₀'s_level_above_its_valence_band_eV": 4.51, "as_percent_of_its_gap": 65, "steps": [{"from_charge": 1, "to_charge": 0, "G₀W₀'s_level_with_the_atoms_held_eV": 6.33, "r²SCAN's_relaxation_energy_eV": 1.33, "change_in_a_larger_supercell_eV": 0.01}, {"from_charge": -1, "to_charge": 0, "G₀W₀'s_level_with_the_atoms_held_eV": 2.65, "r²SCAN's_relaxation_energy_eV": 1.37, "change_in_a_larger_supercell_eV": -0.01}]}}}}, "HSE06": {"method": {"name": "HSE06 supercell at one k-point, with the atoms relaxed from where r²SCAN left them after a search in PBEsol, and corrected for its size, with r²SCAN's changes of energy in a larger supercell of 168 atoms", "program": "Our DFT code, after the semilocal runs in VASP 6.6.1, with our own scripts for the search, the relaxations and the size correction", "known_error": "As it's run here, 19 levels of single donors were 0.10 eV from measured ones on average, or 32% of their mean depth. It gave no value for 1 more, which may be the harder ones. The tests of the method as it's run here weren't blind: the calculation, and our rules for which values count, were refined after results on those cases had been seen, though nothing was fitted to them. With an earlier build of VASP, no larger supercell and the atoms held, a blind test missed our pass mark on 20 donors, whose depths were 0.13 eV from measured ones on average (59% of the mean depth)."}, "values": {"host_band_gap_eV": 6.13, "stable_charges": null, "transition_levels": [{"charges": "+1/-1", "above_valence_band_eV": 4.11, "below_conduction_band_eV": 2.02}, {"charges": "-1/-3", "above_valence_band_eV": null, "below_conduction_band_eV": null}]}}, "DD-RSH-CAM": {"method": {"name": "DD-RSH-CAM supercell at one k-point, with the atoms relaxed from where r²SCAN left them after a search in PBEsol, and corrected for its size, with r²SCAN's changes of energy in a larger supercell of 168 atoms", "program": "Our DFT code, after the semilocal runs in VASP 6.6.1, with our own scripts for the search, the relaxations and the size correction", "known_error": "As it's run here, 20 levels of single donors were 0.15 eV from measured ones on average, or 50% of their mean depth, and mostly too deep. The tests of the method as it's run here weren't blind: the calculation, and our rules for which values count, were refined after results on those cases had been seen, though nothing was fitted to them. With an earlier build of VASP, no larger supercell and the atoms held, a blind test missed our pass mark on 17 donors, whose depths were 0.19 eV from measured ones on average (79% of the mean depth)."}, "values": {"host_band_gap_eV": 7.26, "stable_charges": null, "transition_levels": [{"charges": "+1/-1", "above_valence_band_eV": 4.79, "below_conduction_band_eV": 2.48}, {"charges": "-1/-3", "above_valence_band_eV": null, "below_conduction_band_eV": null}, {"charges": "-3/-4", "above_valence_band_eV": null, "below_conduction_band_eV": null}]}}}, "formation_energy_from_the_elements_in_mid_gap": {"about": "The guest comes from its element at 0 K, and any atom that it replaces returns to its own, so no compound limits their chemical potentials. The Fermi level is in the middle of HSE06's gap, and each method has its own lowest charge there. The elements have r²SCAN's structures and magnetic orders in each method, but for weak moments and moves worth under 0.05 eV, and any change that r²SCAN found in a larger supercell is added in each. Unless it's noted otherwise, the r²SCAN and rev-vdW-DF2 values are VASP's, shifted by our DFT code's difference from it on single points in r²SCAN. The HSE06 value comes from the same code and supercells as its levels, with no dispersion forces. The rev-vdW-DF2 value comes from single points in VASP on r²SCAN's structures and spins, at each charge within 0.5 eV of the lowest in r²SCAN. HSE06's and rev-vdW-DF2's formation energies haven't been checked against measurements.", "r²SCAN": {"program": "VASP, shifted towards our DFT code", "charge": 1, "energy_eV": -0.71}, "HSE06": {"program": "our DFT code", "charge": 1, "energy_eV": -0.62, "by_charge_with_fermi_level_at_valence_band_top_eV": {"+1": -3.69, "−1": 4.53}}, "rev-vdW-DF2": {"program": "VASP, shifted towards our DFT code", "charge": 1, "energy_eV": -0.7}, "agreement": {"on_the_sign": "they agree", "spread_eV": 0.09, "spread_as_percent_of_the_mean_size": 13}}, "explaining_quantities": {"about": "These are for the first supercell, and the charges that came out stable, except those whose energy is only an estimate. Each functional relaxes from the last one's structure, and stops once it's predicted to gain under 8 meV more (16 in r²SCAN, after its first step), so distances may be a few hundredths of an Å off its own minimum, or still the last one's. One k-point can split bonds that should be equal, by as much as 6% for a soft centre in a narrow gap, and so a splitting of that size doesn't show a real distortion. A guest's move off its site may be false too. Orbitals are Kohn–Sham ones at the supercell's one k-point, which misses the band edges, and count from that functional's own valence-band top with no correction for the cell's charge, so they aren't transition levels. The nearest atoms needn't all be bonded.", "host_band_edges_on_r²SCAN's_structure_with_the_mean_potentials_aligned": {"r²SCAN": {"valence_band_top_eV": 0.0, "conduction_band_bottom_eV": 5.33}, "HSE06": {"valence_band_top_eV": -0.71, "conduction_band_bottom_eV": 5.42}}, "host_static_permittivity_in_r²SCAN_principal_values": [7.6, 7.8, 7.8], "r²SCAN": {"moments_and_shares": "within VASP's atomic spheres", "nearest_atoms_of_the_replaced_atom_Å": {"Si": [1.72, 1.74, 1.74]}, "by_charge": {"+1": {"no_atom_moved_in_this_functional": true, "nearest_atoms_Å": {"Si": [1.78, 1.81, 1.81]}, "guest_off_its_site_Å": 0.02, "largest_move_of_a_host_atom_Å": 0.08, "the_cell's_moment_μB": 0, "highest_filled_orbital": {"eV": -0.19, "percent_on_the_guest": 0}, "lowest_empty_orbital": {"eV": 5.12, "percent_on_the_guest": 12}}, "-1": {"nearest_atoms_Å": {"Si": [1.65, 1.66], "N": [2.64]}, "guest_off_its_site_Å": 0.2, "largest_move_of_a_host_atom_Å": 0.95, "the_cell's_moment_μB": 0, "highest_filled_orbital": {"eV": 2.17, "percent_on_the_guest": 0}, "lowest_empty_orbital": {"eV": 5.43, "percent_on_the_guest": 1}}, "-3": {"is_settled": false, "nearest_atoms_Å": {"Si": [1.84, 1.85, 1.9, 1.91], "N": [2.22, 2.22, 2.29]}, "guest_off_its_site_Å": 1.61, "largest_move_of_a_host_atom_Å": 0.44, "the_cell's_moment_μB": 0, "highest_filled_orbital": {"eV": 2.82, "percent_on_the_guest": 6}, "lowest_empty_orbital": {"eV": 5.03, "percent_on_the_guest": 4}}}}, "HSE06": {"moments_and_shares": "Hirshfeld's and Voronoi's, in our DFT code", "nearest_atoms_of_the_replaced_atom_Å": {"Si": [1.72, 1.74, 1.74]}, "by_charge": {"+1": {"is_settled": false, "no_atom_moved_in_this_functional": true, "nearest_atoms_Å": {"Si": [1.78, 1.81, 1.81]}, "guest_off_its_site_Å": 0.02, "largest_move_of_a_host_atom_Å": 0.08, "the_cell's_moment_μB": 0, "highest_filled_orbital": {"eV": -0.19, "percent_on_the_guest": 0}, "lowest_empty_orbital": {"eV": 5.96, "percent_on_the_guest": 9}}, "-1": {"is_settled": false, "nearest_atoms_Å": {"Si": [1.64, 1.65], "N": [2.63]}, "guest_off_its_site_Å": 0.2, "largest_move_of_a_host_atom_Å": 0.97, "the_cell's_moment_μB": 0, "highest_filled_orbital": {"eV": 2.18, "percent_on_the_guest": 0}, "lowest_empty_orbital": {"eV": 6.23, "percent_on_the_guest": 1}}, "-3": {"is_settled": false, "nearest_atoms_Å": {"Si": [1.83, 1.84, 1.9, 1.91], "N": [2.21, 2.21]}, "guest_off_its_site_Å": 1.61, "largest_move_of_a_host_atom_Å": 0.45, "the_cell's_moment_μB": 0, "highest_filled_orbital": {"eV": 2.95, "percent_on_the_guest": 5}, "lowest_empty_orbital": {"eV": 5.84, "percent_on_the_guest": 4}}}}, "DD-RSH-CAM": {"moments_and_shares": "Hirshfeld's and Voronoi's, in our DFT code", "nearest_atoms_of_the_replaced_atom_Å": {"Si": [1.72, 1.74, 1.74]}, "by_charge": {"+1": {"is_settled": false, "nearest_atoms_Å": {"Si": [1.77, 1.8, 1.8]}, "guest_off_its_site_Å": 0.02, "largest_move_of_a_host_atom_Å": 0.08, "the_cell's_moment_μB": 0, "highest_filled_orbital": {"eV": -0.19, "percent_on_the_guest": 0}, "lowest_empty_orbital": {"eV": 7.07, "percent_on_the_guest": 10}}, "-1": {"is_settled": false, "nearest_atoms_Å": {"Si": [1.63, 1.64], "N": [2.61]}, "guest_off_its_site_Å": 0.22, "largest_move_of_a_host_atom_Å": 0.96, "the_cell's_moment_μB": 0, "highest_filled_orbital": {"eV": 2.45, "percent_on_the_guest": 0}, "lowest_empty_orbital": {"eV": 7.34, "percent_on_the_guest": 1}}, "-3": {"is_settled": false, "nearest_atoms_Å": {"Si": [1.82, 1.83, 1.9, 1.91], "N": [2.2, 2.21]}, "guest_off_its_site_Å": 1.6, "largest_move_of_a_host_atom_Å": 0.44, "the_cell's_moment_μB": 0, "highest_filled_orbital": {"eV": 3.22, "percent_on_the_guest": 5}, "lowest_empty_orbital": {"eV": 6.96, "percent_on_the_guest": 4}}, "-4": {"is_settled": false, "nearest_atoms_Å": {"Si": [1.79, 1.81, 1.87, 1.9], "N": [2.18, 2.23]}, "guest_off_its_site_Å": 1.62, "largest_move_of_a_host_atom_Å": 0.43, "the_cell's_moment_μB": 1, "moment_on_the_guest_μB": 0.04, "highest_filled_orbital": {"eV": 4.41, "percent_on_the_guest": 4}, "lowest_empty_orbital": {"eV": 7.1, "percent_on_the_guest": 3}}}}}, "structure": {"host": {"relaxed_in": "r²SCAN", "relaxed_by": "our DFT code", "cell": {"a": 7.753, "c": 5.62}, "sites": [["Si", "6c", 0.082, 0.5124, 0], ["Si", "6c", 0.0863, 0.8328, 0.2922], ["N", "2a", 0, 0, 0.2929], ["N", "2b", "1/3", "2/3", 0.9444], ["N", "6c", 0.0034, 0.6852, 0.0387], ["N", "6c", 0.0456, 0.3902, 0.2727]], "starting_structure": "a calculated one from the Materials Project"}, "defect_in_r²SCAN": {"supercell_vectors_Å": [[3.876, -6.714, 5.62], [-7.753, 0.0, 5.62], [-3.876, -6.714, -5.62]], "the_16_nearest_atoms_from_the_guest_by_charge_Å": {"+1": [["Si", -0.97, 0.42, -1.43], ["Si", 1.33, -1.21, -0.22], ["Si", 0.06, 1.03, 1.49], ["N", 2.59, -0.1, -0.53], ["N", 1.59, 1.79, 1.31], ["N", 1.44, -1.97, 1.32], ["N", -0.03, -0.02, -2.78], ["N", -1.25, 2.1, -1.35], ["N", -0.07, -0.04, 2.8], ["N", -1.26, 2.1, 1.42], ["N", -2.39, -0.53, -1.47], ["N", 0.9, -2.29, -1.48], ["Si", 2.42, 1.59, -0.22], ["Si", 0.3, -1.73, 2.61], ["N", -2.93, -0.21, 1.32], ["N", 1.58, 2.42, -1.49]], "-1": [["Si", -0.91, 0.53, -1.26], ["Si", 1.28, -1.04, -0.09], ["N", 2.61, 0.01, -0.38], ["N", 0.01, 0.11, -2.67], ["N", 0.98, -2.17, -1.36], ["N", -2.38, -0.37, -1.35], ["N", 1.47, -1.82, 1.46], ["N", -1.21, 2.23, -1.21], ["Si", 0.18, 1.68, 2.34], ["Si", 2.4, 1.69, -0.02], ["N", 1.7, 1.91, 1.53], ["N", -0.09, 0.11, 3.02], ["N", -1.26, 2.31, 1.57], ["Si", 0.33, -1.54, 2.74], ["N", -2.92, -0.09, 1.44], ["N", 1.61, 2.55, -1.32]], "-3, not settled": [["Si", 1.82, 0.15, 0.17], ["Si", -0.32, 1.56, -0.94], ["Si", -1.23, -1.12, -0.94], ["Si", -0.18, -0.6, 1.8], ["N", 1.42, 1.25, -1.16], ["N", -1.79, 0.6, -1.16], ["N", 1.29, 0.37, 1.85], ["Si", 0.47, -2.44, 0.33], ["N", -1.64, 0.55, 1.84], ["N", 2.03, -1.57, -0.11], ["N", -0.49, 2.72, 0.38], ["N", -0.43, -1.48, -2.48], ["Si", -1.35, 2.25, 1.81], ["Si", 2.04, 1.27, -2.71], ["N", -0.45, 2.68, -2.41], ["N", 3.59, 0.57, 0.38]]}}}, "notes": {"on all the methods": ["Charges from +1 to −5 were calculated, in a supercell of 84 atoms whose images lie 9.6 Å apart. There, at one mean-value k-point, away from Γ, VASP relaxed 170 defect structures with PBEsol, and then, with r²SCAN, the best at each charge that the defect held. A relaxation stops, often at its first step in the second functional, once it is predicted to gain under 4 meV more in the first or 8 meV in the second (16 after its first step), and that gain is counted. One that runs out of steps may have up to 50 meV left. The size correction (after Kumagai and Oba) uses a static permittivity of 7.6 to 7.8 by axis. Of the structures in PBEsol, 64 began from random distortions on the reported site, at charges of +1, 0, −1, −2, −3 and −4, and three of these came to no usable end. Where PBEsol left other forms near the best there, the lowest few were relaxed in r²SCAN too. Last, five in PBEsol began from the best structure of a nearby charge. That stage, with its finds carried to nearby charges, lowered the first supercell's own state by 0.06 eV at −2. Since the first supercell's size can decide between close structures, one more of them, at a charge of −3, was relaxed in r²SCAN in a larger one too. No clearly lower state came of that. Each of three sites of N had its own search through the charges. The numbers here are for the site N3, on which the defect costs least in r²SCAN, to within 0.05 eV, at a charge of −1. Of the four sites that N has, only three were calculated.", "The levels on the other sites are only for information, and are from r²SCAN's energies in the first supercell, counted from HSE06's valence-band top. On N1 it costs 0.02 eV more in mid-gap, and has (+1/−1) at 4.52 eV; (−1/−3) at 5.30 eV; (−3/−5) at 5.96 eV. On N4 it costs 0.09 eV more in mid-gap, and has (+1/−1) at 4.41 eV; (−1/−3) at 5.29 eV.", "Only the nearest neighbours are listed, so longer bonds may be left out.", "An element's sites are numbered in the order in which the structure lists them.", "Every value leaves out spin–orbit coupling, which in r²SCAN hardly changes the host's gap.", "The host was relaxed with its symmetry kept. On a coarser k-mesh that both codes took, VASP's gap with the supercell's PAW files differs from our DFT code's in HSE06 by +0.006 eV (+0.1%), and in DD-RSH-CAM by +0.043 eV (+0.6%). The conduction-band bottom is set by our DFT code's gap, so depths below it from VASP's cells would change by as much against VASP's own.", "DD-RSH-CAM's share of exact exchange comes from the electronic permittivity in r²SCAN, and wasn't made self-consistent. Fitted to the screening in the random-phase approximation on r²SCAN's bands, its inverse range is 1.46 Å⁻¹.", "The search can still miss a lower structure. In 91 settled defects of a random sample, twelve further random starting structures at each charge that they held lowered the least energy at some Fermi level by over 0.1 eV in 11, in r²SCAN's first supercell. The median of those falls was 0.4 eV (17% of the gap), and the largest 1.9 eV. Counting unstable charges too, 27 of 424 states fell by over 0.1 eV. This record's values include no such further random structures.", "At a charge of −2, the stage with random starts replaced the search's earlier state, for a gain of under 0.5 eV. That earlier state didn't go on to any larger supercell or hybrid, where it could be the lower. ", "To scale any error here, 0.1 eV is 1.6% of this crystal's gap in HSE06. The tests and other runs of ours that the methods' notes cite mostly used earlier builds of the programs."], "on r²SCAN": ["Aligned by the mean electrostatic potential, HSE06's valence-band top lies 0.71 eV below r²SCAN's, and its conduction-band bottom 0.09 eV above r²SCAN's, whose gap is 5.33 eV with the supercell's settings. Unless it is said below, a deep level stays put while those edges move, so its depth changes by that edge's shift.", "With r²SCAN, VASP also relaxed the states that are stable or nearly so in a larger supercell, of 168 atoms whose images lie 13.4 Å apart, and corrected them likewise. That changed their energies by −0.01 eV at +1, 0.00 eV at 0, −0.01 eV at −1, +0.04 eV at −2 and −0.01 eV at −3. The results include those changes, while the structures and the relaxation that follows a capture are the first cell's. Any other charge takes the change of the nearest one that was repeated. Counting from the valence-band top, the first cell alone gave (+1/−1) at 4.23 eV; (−1/−3) at 5.71 eV. Not all of that is settled.", "The level (+1/−1) takes more than one electron at once (negative U), and there the charge 0 lies 0.32 eV higher.", "At a charge of +1, it has 3 Si at 1.78 to 1.81 Å, where N had 3 Si at 1.73 Å. At a charge of −1, it has 2 Si at 1.65 Å, where N had 3 Si at 1.73 Å (of which 1 Si is now 2.89 Å away), and one Si atom has moved 1.0 Å away from the defect's site. At a charge of −3, it has 4 Si at 1.84 to 1.91 Å and 2 N at 2.22 Å, where N had 3 Si at 1.73 Å (of which 1 Si is now 2.50 Å away), and lies 1.6 Å off the site.", "Of that relaxation, 0.18 eV is the correction for the cell's size, mostly for the ions' polarisation beyond it. The motion and its forces are only those within the cell. By the forces that set off that motion, the phonons' mean energy is 83 meV, and so the Huang–Rhys factor is 17. That makes the band 0.79 eV wide at half its height in the cold, and 0.82 eV at 300 K. The two states' parabolas cross 1.2 eV up, which is the classical barrier to capture without light. Any error in HSE06's gap passes into these energies. That isn't among the levels above, since the state at a charge of 0 misses being stable by 0.32 eV where it comes nearest. In that state, with one unpaired electron and 45% of the atoms' spin on one Si, it has 2 Si at 1.66 Å, where N had 3 Si at 1.73 Å (of which 1 Si is now 2.65 Å away), and one Si atom has moved 0.8 Å away from the defect's site. Stiff modes rule the phonons' mean energy, so the Huang–Rhys factor is a lower bound. The hole is taken from its band's edge, though by this method it first traps itself in this crystal, by perhaps 0.29 eV, which would lower the zero-phonon line by as much. In our tests of an earlier version of this method in GaN, emission peaks were 0.15 to 0.9 eV too low, or 4 to 26% of its gap.", "At a charge of −3, but for the move of the conduction-band bottom to HSE06's, electrons are bound hardly more deeply than in the perfect crystal, if at all, and may lie on the host. So that charge isn't counted. Whether a charge more negative than −1 is stable isn't known, since that turns on an energy that this method can't give.", "These numbers aren't settled, and are only for information. With the Fermi level at the valence-band top, the formation energy came out at 12.89 eV at a charge of −2, 18.55 eV at −3, 25.05 eV at −4 and 31.84 eV at −5. Counted from the valence-band top, the runs put the level (−1/−3) at 5.72 eV.", "N₂ and O₂ are taken as no richer than at 1000 K and 1 bar, and all else is at 0 K. With the Fermi level less than 1.34 eV above the valence-band top its energy is below zero, so it would form until it had pushed the Fermi level back.", "HSE06 often makes so wide a gap too narrow, by a few tenths of an eV or, in the widest, by over 2 eV, so levels may lie further from one edge or both than is given, and one just inside the true gap may be missed. The edges' error also passes into the formation energies of charged states, and of those with a shallow or localised carrier.", "The chemical potentials rest on energies at 0 K in r²SCAN, by our DFT code, of the elements, the host and any competing phases, each relaxed within its symmetry and searched for lower magnetic states in small cells. Those phases were picked from lists of known and predicted crystals by earlier calculations and learned potentials' estimates, so one may have been missed. Unmeasured cells that seem to be only the host with a little of the guest weren't counted."], "on HSE06": ["Our DFT code then relaxed the perfect cell and seven of the defect's structures in HSE06, on the same lattice. The perfect cell's atoms moved by up to 0.01 Å, which gained 0.01 eV, and the defect's structures were given the same moves beforehand. The valence-band top and the gap of 6.13 eV are HSE06's by our DFT code for the crystal's own cell, whose atoms were relaxed likewise, but on a k-mesh and with its symmetry kept. That hardly changed the gap.", "The study in r²SCAN has these doubts. At a charge of −3, but for the move of the conduction-band bottom to HSE06's, electrons are bound hardly more deeply than in the perfect crystal, if at all, and may lie on the host. So that charge isn't counted. Whether a charge more negative than −1 is stable isn't known, since that turns on an energy that this method can't give. The hybrid started only from its structures, so a level beside a charge of −3 isn't settled here either.", "At each structure's end our DFT code searched for a lower electronic state, with the net spin free. The atoms were held in that search, so it can miss a state that is lower only once they have moved. For the states that count it found none more than 0.03 eV lower.", "With r²SCAN, VASP also relaxed the states that are stable or nearly so in a larger supercell, of 168 atoms whose images lie 13.4 Å apart, and corrected them likewise. That changed their energies by −0.01 eV at +1, 0.00 eV at 0, −0.01 eV at −1, +0.04 eV at −2 and −0.01 eV at −3. HSE06 wasn't run in that cell, and its energies at those charges are given the same changes. Any other charge takes the change of the nearest one that was repeated.", "As the Fermi level rises through the gap, the defect's charge seems to go from +1 to −1, then −3. (+1/−1) lies 4.11 eV above the valence-band top and 2.02 eV below the conduction-band bottom. It takes more than one electron at once (negative U), and there the charge 0 lies 0.40 eV higher. (−1/−3) isn't settled, and came out 5.63 eV above the valence-band top and 0.50 eV below the conduction-band bottom. It takes more than one electron at once (negative U), and there the charge −2 lies 0.20 eV higher.", "Counting from the valence-band top, the study from r²SCAN's energies, in the same gap, has (+1/−1) at 4.22 eV; (−1/−3) at 5.72 eV. Not all of that study's levels are settled.", "At a charge of +1, it has 3 Si at 1.78 to 1.81 Å, where N had 3 Si at 1.73 Å. At a charge of −1, it has 2 Si at 1.65 Å, where N had 3 Si at 1.73 Å (of which 1 Si is now 2.90 Å away), and one Si atom has moved 1.0 Å away from the defect's site. At a charge of −3, it has 4 Si at 1.83 to 1.91 Å and 2 N at 2.21 Å, where N had 3 Si at 1.73 Å (of which 1 Si is now 2.50 Å away), and lies 1.6 Å off the site.", "The defect's own relaxation in HSE06 gained 0.00 eV at +1, 0.00 eV at 0, 0.01 eV at −1, 0.01 eV at −2, 0.01 eV at −3, 0.01 eV at −4 and 0.01 eV at −5.", "The following capture's numbers are only for information, and aren't settled, since one of its two states isn't counted as stable. At a charge of −1 the defect can capture a hole from the valence-band top, which frees 3.71 eV. The atoms then move, by 2.0 amu^½ Å in mass-weighted distance, and give 1.50 eV to phonons, so the emission peaks at 2.21 eV. Of that relaxation, 0.18 eV is the correction for the cell's size, mostly for the ions' polarisation beyond it. The motion and its forces are only those within the cell. By the forces that set off that motion, the phonons' mean energy is 85 meV, and so the Huang–Rhys factor is 18. That makes the band 0.84 eV wide at half its height in the cold, and 0.87 eV at 300 K. The two states' parabolas cross 0.82 eV up, which is the classical barrier to capture without light. Any error in HSE06's gap passes into these energies. This capture is at the level (0/−1), 3.71 eV above the valence-band top and 2.42 eV below the conduction-band bottom. That isn't among the levels above, since the state at a charge of 0 misses being stable by 0.40 eV where it comes nearest. In that state, with one unpaired electron and 36% of the atoms' spin on one Si, it has 2 Si at 1.66 Å, where N had 3 Si at 1.73 Å (of which 1 Si is now 2.67 Å away), and one Si atom has moved 0.8 Å away from the defect's site.", "HSE06 often makes so wide a gap too narrow, by a few tenths of an eV or, in the widest, by over 2 eV, so levels may lie further from one edge or both than is given, and one just inside the true gap may be missed."], "on DD-RSH-CAM": ["Our DFT code then relaxed the perfect cell and seven of the defect's structures in DD-RSH-CAM, on the same lattice. The perfect cell's atoms moved by up to 0.02 Å, which gained 0.04 eV, and the defect's structures were given the same moves beforehand. The valence-band top and the gap of 7.26 eV are DD-RSH-CAM's by our DFT code for the crystal's own cell, whose atoms were relaxed likewise, but on a k-mesh and with its symmetry kept. That widened the gap by 0.02 eV. DD-RSH-CAM's share of exact exchange falls from 100% at short range to 25% at long range, which is the inverse of the crystal's electronic permittivity, and is half way between at 0.3 Å.", "The study in r²SCAN has these doubts. At a charge of −3, but for the move of the conduction-band bottom to HSE06's, electrons are bound hardly more deeply than in the perfect crystal, if at all, and may lie on the host. So that charge isn't counted. Whether a charge more negative than −1 is stable isn't known, since that turns on an energy that this method can't give. The hybrid started only from its structures, so a level beside a charge of −3 isn't settled here either.", "At each structure's end our DFT code searched for a lower electronic state, with the net spin free. The atoms were held in that search, so it can miss a state that is lower only once they have moved. For the states that count it found none more than 0.03 eV lower.", "With r²SCAN, VASP also relaxed the states that are stable or nearly so in a larger supercell, of 168 atoms whose images lie 13.4 Å apart, and corrected them likewise. That changed their energies by −0.01 eV at +1, 0.00 eV at 0, −0.01 eV at −1, +0.04 eV at −2 and −0.01 eV at −3. DD-RSH-CAM wasn't run in that cell, and its energies at those charges are given the same changes. Any other charge takes the change of the nearest one that was repeated.", "As the Fermi level rises through the gap, the defect's charge seems to go from +1 to −1, then −3, then −4. (+1/−1) lies 4.79 eV above the valence-band top and 2.48 eV below the conduction-band bottom. It takes more than one electron at once (negative U), and there the charge 0 lies 0.36 eV higher. (−1/−3) isn't settled, and came out 6.43 eV above the valence-band top and 0.83 eV below the conduction-band bottom. It takes more than one electron at once (negative U), and there the charge −2 lies 0.30 eV higher. (−3/−4) isn't settled, and came out 7.18 eV above the valence-band top and 0.08 eV below the conduction-band bottom.", "Counting from the valence-band top, the study from r²SCAN's energies, in HSE06's gap of 6.1 eV, has (+1/−1) at 4.22 eV; (−1/−3) at 5.72 eV. That puts (+1/−1) 1.91 eV and (−1/−3) 0.42 eV below HSE06's conduction-band bottom. Not all of that study's levels are settled.", "At a charge of +1, it has 3 Si at 1.77 to 1.80 Å, where N had 3 Si at 1.73 Å. At a charge of −1, it has 2 Si at 1.64 Å, where N had 3 Si at 1.73 Å (of which 1 Si is now 2.92 Å away), and one Si atom has moved 1.0 Å away from the defect's site. At a charge of −3, it has 4 Si at 1.82 to 1.91 Å and 2 N at 2.20 Å, where N had 3 Si at 1.73 Å (of which 1 Si is now 2.51 Å away), and lies 1.6 Å off the site. At a charge of −4, with one unpaired electron and 52% of the atoms' spin on three Si, it has 4 Si at 1.79 to 1.90 Å, where N had 3 Si at 1.73 Å (of which 1 Si is now 2.53 Å away), and lies 1.6 Å off the site.", "The defect's own relaxation in DD-RSH-CAM gained 0.01 eV at +1, 0.02 eV at 0, 0.02 eV at −1, 0.04 eV at −2, 0.02 eV at −3, 0.02 eV at −4 and 0.03 eV at −5.", "The following capture's numbers are only for information, and aren't settled, since one of its two states isn't counted as stable. At a charge of −1 the defect can capture a hole from the valence-band top, which frees 4.42 eV. The atoms then move, by 2.0 amu^½ Å in mass-weighted distance, and give 1.46 eV to phonons, so the emission peaks at 2.97 eV. Of that relaxation, 0.17 eV is the correction for the cell's size, mostly for the ions' polarisation beyond it. The motion and its forces are only those within the cell. By the forces that set off that motion, the phonons' mean energy is 87 meV, and so the Huang–Rhys factor is 17. That makes the band 0.84 eV wide at half its height in the cold, and 0.87 eV at 300 K. The two states' parabolas cross 1.5 eV up, which is the classical barrier to capture without light. Any error in DD-RSH-CAM's gap passes into these energies. This capture is at the level (0/−1), 4.42 eV above the valence-band top and 2.84 eV below the conduction-band bottom. That isn't among the levels above, since the state at a charge of 0 misses being stable by 0.36 eV where it comes nearest. In that state, with one unpaired electron and 37% of the atoms' spin on one Si, it has 2 Si at 1.65 Å, where N had 3 Si at 1.73 Å (of which 1 Si is now 2.68 Å away), and one Si atom has moved 0.8 Å away from the defect's site.", "That near the conduction-band bottom, and at so high a charge, (−3/−4) may not lie in the gap at all, given the error of the correction for the cell's size."]}, "run_times": ["HSE06 single point, with a search for lower states, in our DFT code (84 atoms): 14 s on one H200.", "HSE06 relaxation, with a search for lower states, in our DFT code (84 atoms): 14 s on one H200.", "HSE06 band edges of the host in our DFT code, 2 runs (28 atoms): 23 to 26 s each on 16 vCPUs (AMD EPYC).", "HSE06 relaxation of the host's own cell in our DFT code (28 atoms): 45 s on 8 vCPUs (AMD EPYC).", "HSE06 relaxation, with a search for lower states, in our DFT code, 7 runs (84 atoms): 378 to 1,600 s each on 8 vCPUs (AMD EPYC, Intel Xeon).", "DD-RSH-CAM single point, with a search for lower states, in our DFT code (84 atoms): 25 s on one H200.", "DD-RSH-CAM relaxation, with a search for lower states, in our DFT code (84 atoms): 15 s on one H200.", "DD-RSH-CAM band edges of the host in our DFT code, 2 runs (28 atoms): 32 to 42 s each on 16 vCPUs (AMD EPYC).", "DD-RSH-CAM relaxation of the host's own cell in our DFT code (28 atoms): 90 s on 8 vCPUs (AMD EPYC).", "DD-RSH-CAM relaxation, with a search for lower states, in our DFT code, 7 runs (84 atoms): 591 to 1,972 s each on 8 vCPUs (Intel Xeon).", "HSE06 single point, with a search for lower states, in our DFT code (84 atoms): 336 s on 8 vCPUs (Intel Xeon).", "DD-RSH-CAM single point, with a search for lower states, in our DFT code (84 atoms): 930 s on 8 vCPUs (Intel Xeon).", "HSE06 single point of a reference in our DFT code, 2 runs (2 atoms): 6 to 10 s each on 8 vCPUs (AMD EPYC).", "r²SCAN single point, with a search for lower states, in our DFT code, 4 runs (84 atoms): 57 to 140 s each on 8 vCPUs (Intel Xeon).", "r²SCAN single point of a reference in our DFT code, 2 runs (2 atoms): 3 to 9 s each on 8 vCPUs (AMD EPYC).", "G₀W₀ of the host in our DFT code (28 atoms): 77 s on 16 vCPUs (Intel Xeon).", "G₀W₀ of a doped supercell in our DFT code, 2 runs (84 atoms): 215 s each on 16 vCPUs (Intel Xeon)."]}